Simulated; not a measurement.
{"formula": "Si2Te3", "space_group": "P-31m", "property": "electric field gradients and quadrupole couplings", "method": {"name": "r²SCAN+rVV10", "program": "dft", "known_error": "In our tests on 74 crystals, 83 quadrupole couplings of various elements lay typically 10% from the measured ones, and within 25% four times in five, though small ones can be far off."}, "notes": ["The gradients are for atoms at rest. Vzz is the tensor's principal value of largest size. A site's number counts its element's sites in the structure's order.", "Spin–orbit coupling is left out, which can move the gradients at and beside Te. In our tests it moved some heavy elements' by next to nothing, and Bi's in Bi₂Se₃ by over half."], "caution": "Some of these results are doubtful; see the notes after them.", "structure": {"cell": {"a": 6.783, "c": 7.09}, "sites": [["Si", "2c", "1/3", "2/3", 0], ["Si", "2e", 0, 0, 0.1613], ["Te", "6k", 0.3569, 0, 0.2565]], "relaxed_in": "r²SCAN+rVV10", "starting_structure": "a calculated one from the Alexandria database"}, "values": {"sites": {"Si1": {"Vzz_1e21_V_per_m2": 0.65, "asymmetry": 0.0, "Vzz_axis": "along c"}, "Si2": {"Vzz_1e21_V_per_m2": -2.64, "asymmetry": 0.0, "Vzz_axis": "along c (towards a neighbouring Si)"}, "Te": {"Vzz_1e21_V_per_m2": 30.3, "asymmetry": 0.08}}}, "ground_state": {"method": "r²SCAN+rVV10", "program": "dft", "energy_above_hull_meV_per_atom": 97, "magnetic_order": "none"}, "notes_on_the_results": {"notes": ["By Löwdin's projections, Si1's p orbital along the axis of Vzz holds 0.76 electrons, and the two across it 0.80 each on average; Si2's p orbital along the axis of Vzz holds 0.93 electrons, and the two across it 0.85 each on average. These counts move charge from anions to cations, so they compare only between sites with like neighbours, and to about 0.03 electron. In our tests an imbalance of under 0.2 electron followed the gradient poorly.", "At Te, a coarser mesh of k-points may change the gradient by up to a quarter, or by 0.04 × 10²¹ V/m² where it is small.", "The remaining notes are on the crystal's structure and ground state.", "The crystal lies 97 meV per atom above another structure of this formula, one from our own calculations in space group P1."]}, "run_times": {"this_property": ["r²SCAN+rVV10 single point with electric field gradients, 2 runs (10 atoms): 11 s (900 k-points) and 18 s (12×12×12 k-mesh) on 16 vCPUs (AMD EPYC).", "r²SCAN+rVV10 single point (10 atoms, 448 k-points): 14 s on 16 vCPUs (AMD EPYC).", "Together these used 11 vCPU-minutes."]}}